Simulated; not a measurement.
{"formula": "PrTi2Al20", "space_group": "Fd-3m", "property": "surface energy and work function", "of": {"face": "(1 0 0)", "terminations": ["half a plane of Al, with Al at 0.67 Å beneath it as cut", "half a plane of Al, with 2 Al at 0.25 Å beneath it as cut"]}, "method": {"name": "r²SCAN on a slab", "program": "our DFT code", "known_error": "In our r²SCAN tests, work functions were 0.2 eV too low on average and up to 0.7 (37 faces of 16 crystals), and five elements' mean surface energies within 21% of measurement; compounds' are untested."}, "notes": ["The surface stress is rough: in our test on one face of a metal, it went from 0.8 to 1.9 N/m with the mesh and the thickness.", "The cut leaves half of one plane on each side, and a face that ends in a whole plane can have very different values.", "The slab's two sides differ, so its energy and stress are their means, and any pair of numbers is in the order of the terminations.", "The slab is bare and stoichiometric. A learned potential (PET-OMat) chose its cut and starting positions, from which r²SCAN relaxed it, with its middle held. A reconstruction may have been missed, and no other thickness was tried.", "The remaining notes are on the crystal's structure and ground state.", "Pr is calculated as trivalent, with its 4f electrons held in the core, so their moment and levels are left out. Its PAW file is pslibrary's, regenerated with an added f projector that was set by agreement with VASP."], "values": {"mean_surface_energy_J_per_m2": 1.29, "work_function_eV": [4.2, 4.15], "mean_tensile_surface_stress_averaged_over_directions_N_per_m": 1.4, "outer_atoms_move_out_from_slab_middle_A": [{"Al": -0.13}, {"Al": -0.68}]}, "structure": {"origin_choice": 2, "cell": {"a": 14.631}, "sites": [["Pr", "8a", 0.125, 0.125, 0.125], ["Ti", "16d", 0.5, 0.5, 0.5], ["Al", "16c", 0, 0, 0], ["Al", "48f", 0.4869, 0.125, 0.125], ["Al", "96g", 0.059, 0.059, 0.3261]], "relaxed_in": "r²SCAN", "starting_structure": "a measured one from the Crystallography Open Database", "slab": {"atoms": 92, "thickness_A": 14.6, "surface_cell": {"a": 10.35, "b": 10.35, "gamma": 90.0}}}, "ground_state": {"method": "r²SCAN", "program": "our DFT code", "energy_above_hull_meV_per_atom": 1, "magnetic_order_without_4f_moments": "none"}, "notes_on_the_results": {"notes": ["Relaxing forms new Al–Al bonds of 3.04 Å in place of severed ones.", "The cut breaks 37.4 Al–Al (2.72 to 3.13 Å), 7.5 Pr–Al (3.17 to 3.24 Å) and 7.5 Ti–Al (2.59 to 2.82 Å) bonds per nm², for the two new faces together.", "Another cut of this face gives 1.26 J/m², as the mean of its two sides."]}, "run_times": {"this_property": ["The learned potential PET-OMat, first guess at the structure, which DFT may not use (46 atoms): 14 s on 4 vCPUs (AMD EPYC).", "The learned potential PET-OMat, screening and relaxations of candidate slabs, 4 runs: from 67 s (at most 112 atoms, 1 face) to 4.1 min (at most 200 atoms, 4 faces) on 16 vCPUs (AMD EPYC), summing to 8.8 min.", "Our DFT code, r²SCAN relaxation in a fixed cell, 6 runs (92 atoms, cell with vacuum): from 39 s (16 k-points, 5 steps) to 4.2 min (12 k-points, 6 steps) on 16 vCPUs, summing to 15 min.", "Our DFT code, r²SCAN single point, 9 runs: from 38 s (46 atoms, 324 k-points) to 3.0 min (92 atoms, 36 k-points, cell with vacuum) on 16 vCPUs, summing to 17 min.", "Together these used 11 vCPU-hours.", "These runs were for 6 cuts of its faces together."]}}